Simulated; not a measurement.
{"material": "amorphous B₀.₆Ta₀.₄O₁.₉ on monolayer MoSe₂", "family": "amorphous insulators on monolayer channels", "design": {"channel": "MoSe2", "host": "B", "guest": "Ta", "share": 0.4, "nitrogen": 0}, "what": "one cell of amorphous B₀.₆Ta₀.₄O₁.₉", "formula": "Ta16B24O76", "method": "Quenched from the melt with the learned potential PET-MAD, which also gave the vibrations, and relaxed with its cell in r²SCAN (our DFT code). The gap with vibrations is from one snapshot, so its difference from the gap at rest is noisy. A gap is at Γ. It passes over one filled level for every 20 anions, and up to as many empty ones that are spread over fewer than ten atoms. The optical permittivity is from r²SCAN in VASP.", "check_against_measurements": {"summary": "This method failed its check, against 20 barriers for holes by photoemission on MoS₂ and WS₂ of one or more layers. A change of insulator was 1.31 eV off (root mean square), where 0.5 was allowed and predicting no change gives 1.28. The values were 1.0 eV off, and the worst, one each of TiO₂ and ZnO, 2.5 eV. Three changes of channel on silica were 0.95 eV off, against 0.57. Six conduction edges by internal photoemission were from 0.4 eV too low to 1.4 eV too high. These figures are from before hydrogen was tethered to the anions in the melt. The channel's gap, which the barrier for electrons subtracts, is unchecked, as are the density, the permittivity and the bonds.", "properties": {}}, "caveats": ["By our own rule, a cell is partly crystallised if its cations' strongest Bragg peak is over half a perfect crystal's. Glassy ones have 0.15 to 0.4 of it, and some lie between.", "The hybrid's gaps of these glasses can miss those of real films by about 2 eV either way. Silica's is 9.9 eV against a measured 8.9 (Afanas'ev and Stesmans, 2000)."], "quench_ps": 14.4, "partly_crystallised": false, "density_g_cm3": 4.456, "optical_permittivity_zz": 3.041, "gap_ev": {"r2scan": 4.249, "hse06": 5.377, "dielectric_dependent_pbe0": 6.92, "dielectric_dependent_pbe0_with_vibrations": 6.653}, "cations": {"B": {"anions_around": 3.042, "median_bond_angstrom": 1.368}, "Ta": {"anions_around": 5.562, "median_bond_angstrom": 1.934}}, "largest_force_left_ev_angstrom": 0.048, "structure_from_learned_potential": {"lattice_angstrom": [[11.764, 0.0, 0.0], [0.0, 11.764, 0.0], [0.0, 0.0, 11.764]], "sites_fractional": [["O", 0.7631, 0.6046, 0.8199], ["O", 0.5534, 0.4457, 0.645], ["O", 0.1894, 0.4222, 0.6717], ["O", 0.8541, 0.6269, 0.436], ["B", 0.0001, 0.1396, 0.8896], ["B", 0.667, 0.7715, 0.4915], ["B", 0.0793, 0.3543, 0.4366], ["B", 0.6306, 0.0369, 0.4658], ["O", 0.9933, 0.8706, 0.0031], ["O", 0.7538, 0.8331, 0.544], ["O", 0.0278, 0.0332, 0.2217], ["Ta", 0.5316, 0.0091, 0.9206], ["O", 0.8892, 0.484, 0.0692], ["O", 0.3732, 0.3791, 0.1609], ["B", 0.2655, 0.4865, 0.7353], ["Ta", 0.7173, 0.8378, 0.2355], ["B", 0.0309, 0.7913, 0.0782], ["O", 0.8573, 0.8613, 0.8251], ["O", 0.1671, 0.9247, 0.3216], ["B", 0.9657, 0.1051, 0.1578], ["O", 0.4546, 0.2235, 0.236], ["B", 0.0303, 0.3007, 0.2359], ["O", 0.2397, 0.8199, 0.5321], ["B", 0.8226, 0.5488, 0.7378], ["O", 0.0889, 0.6228, 0.5759], ["O", 0.7473, 0.3604, 0.9578], ["B", 0.1277, 0.5492, 0.4939], ["O", 0.0821, 0.3903, 0.1823], ["O", 0.509, 0.9962, 0.7618], ["O", 0.5999, 0.7389, 0.139], ["O", 0.6927, 0.0113, 0.9282], ["O", 0.8939, 0.0705, 0.071], ["O", 0.0125, 0.7917, 0.6472], ["B", 0.791, 0.9417, 0.5313], ["O", 0.7852, 0.6744, 0.2281], ["O", 0.8549, 0.8595, 0.31], ["O", 0.0304, 0.763, 0.4451], ["O", 0.0553, 0.4675, 0.4527], ["O", 0.878, 0.9808, 0.5999], ["B", 0.4126, 0.3288, 0.263], ["Ta", 0.6532, 0.577, 0.207], ["Ta", 0.4954, 0.6115, 0.6412], ["O", 0.8809, 0.4537, 0.7736], ["Ta", 0.0391, 0.5245, 0.0958], ["O", 0.1509, 0.3012, 0.5104], ["O", 0.9356, 0.053, 0.845], ["O", 0.0532, 0.6817, 0.0465], ["O", 0.567, 0.6407, 0.7828], ["Ta", 0.4906, 0.3606, 0.5294], ["O", 0.043, 0.8214, 0.1945], ["Ta", 0.8467, 0.9496, 0.9714], ["B", 0.2269, 0.9752, 0.716], ["Ta", 0.4434, 0.2462, 0.0278], ["O", 0.5075, 0.5775, 0.2661], ["O", 0.2949, 0.0674, 0.6979], ["O", 0.9744, 0.2217, 0.1703], ["O", 0.8345, 0.5899, 0.631], ["O", 0.3539, 0.5444, 0.6931], ["Ta", 0.3685, 0.5845, 0.3622], ["B", 0.2246, 0.3535, 0.5846], ["O", 0.1843, 0.9508, 0.1225], ["Ta", 0.9053, 0.3946, 0.92], ["O", 0.6129, 0.6901, 0.5531], ["B", 0.5939, 0.7682, 0.0226], ["O", 0.4026, 0.745, 0.6233], ["O", 0.5, 0.2061, 0.599], ["O", 0.5052, 0.0841, 0.0797], ["O", 0.295, 0.1777, 0.074], ["Ta", 0.5109, 0.0653, 0.2451], ["O", 0.031, 0.2915, 0.3517], ["O", 0.2351, 0.5595, 0.4534], ["O", 0.3683, 0.3632, 0.9403], ["Ta", 0.9345, 0.7132, 0.3259], ["B", 0.7071, 0.4181, 0.4142], ["O", 0.7115, 0.4675, 0.3077], ["O", 0.3485, 0.9892, 0.9344], ["B", 0.2875, 0.4459, 0.9416], ["O", 0.7447, 0.0193, 0.457], ["O", 0.6564, 0.7019, 0.952], ["O", 0.2788, 0.869, 0.7218], ["O", 0.6242, 0.3414, 0.4365], ["B", 0.0469, 0.7281, 0.5561], ["B", 0.0997, 0.9359, 0.2155], ["Ta", 0.9608, 0.9227, 0.7219], ["B", 0.6613, 0.6514, 0.8483], ["B", 0.8251, 0.5541, 0.5216], ["B", 0.6636, 0.3883, 0.0294], ["O", 0.7789, 0.4496, 0.4995], ["O", 0.245, 0.4948, 0.8492], ["O", 0.6509, 0.4985, 0.071], ["O", 0.4065, 0.3816, 0.3623], ["B", 0.3057, 0.8068, 0.6281], ["O", 0.5747, 0.1041, 0.3888], ["O", 0.955, 0.2463, 0.8936], ["Ta", 0.2982, 0.891, 0.3966], ["O", 0.007, 0.5992, 0.2455], ["O", 0.6425, 0.7904, 0.3779], ["O", 0.1122, 0.9848, 0.7292], ["O", 0.7808, 0.859, 0.0825], ["O", 0.3609, 0.7436, 0.3568], ["B", 0.3002, 0.4702, 0.148], ["O", 0.1071, 0.1174, 0.9293], ["O", 0.4601, 0.5357, 0.4879], ["O", 0.4887, 0.1751, 0.8961], ["O", 0.5726, 0.9862, 0.5516], ["Ta", 0.2293, 0.0503, 0.0105], ["O", 0.2472, 0.4894, 0.046], ["O", 0.4007, 0.9615, 0.2764], ["Ta", 0.4451, 0.0615, 0.6258], ["O", 0.532, 0.8583, 0.9874], ["O", 0.3363, 0.3366, 0.5712], ["O", 0.3597, 0.0052, 0.4942], ["O", 0.2792, 0.5433, 0.2317], ["O", 0.5845, 0.3131, 0.0663], ["O", 0.051, 0.4555, 0.9449], ["O", 0.6434, 0.9789, 0.22]]}, "structure_after_r2scan": {"lattice_angstrom": [[11.84, -0.039, -0.015], [-0.039, 11.703, 0.093], [-0.015, 0.093, 11.756]], "sites_fractional": [["O", 0.7637, 0.6095, 0.8211], ["O", 0.5528, 0.4439, 0.6468], ["O", 0.1909, 0.4201, 0.6759], ["O", 0.8553, 0.6282, 0.4369], ["B", 0.0037, 0.1385, 0.8861], ["B", 0.6685, 0.7725, 0.4931], ["B", 0.0839, 0.3493, 0.4402], ["B", 0.6258, 0.0364, 0.4683], ["O", 0.9894, 0.8688, 0.0008], ["O", 0.7545, 0.835, 0.5448], ["O", 0.0332, 0.0332, 0.2159], ["Ta", 0.5325, 0.0135, 0.9214], ["O", 0.8924, 0.4754, 0.0736], ["O", 0.3668, 0.3799, 0.1614], ["B", 0.2653, 0.4882, 0.7372], ["Ta", 0.7175, 0.841, 0.2367], ["B", 0.0284, 0.7895, 0.0764], ["O", 0.8555, 0.8618, 0.823], ["O", 0.1672, 0.9211, 0.3179], ["B", 0.9684, 0.1057, 0.1545], ["O", 0.4554, 0.2275, 0.235], ["B", 0.0332, 0.2981, 0.2396], ["O", 0.2402, 0.8144, 0.5289], ["B", 0.8228, 0.5524, 0.7408], ["O", 0.0897, 0.6199, 0.5751], ["O", 0.747, 0.3595, 0.9587], ["B", 0.1307, 0.5472, 0.4945], ["O", 0.0866, 0.3886, 0.1861], ["O", 0.508, 0.9975, 0.7635], ["O", 0.6019, 0.7403, 0.1391], ["O", 0.6925, 0.0158, 0.9253], ["O", 0.8978, 0.0722, 0.0668], ["O", 0.0098, 0.7894, 0.6425], ["B", 0.7909, 0.945, 0.5329], ["O", 0.7846, 0.6769, 0.2295], ["O", 0.8546, 0.8621, 0.3102], ["O", 0.0331, 0.7598, 0.4417], ["O", 0.0615, 0.4633, 0.4525], ["O", 0.881, 0.9823, 0.598], ["B", 0.4105, 0.3307, 0.2627], ["Ta", 0.6526, 0.5782, 0.2067], ["Ta", 0.4974, 0.6099, 0.642], ["O", 0.8793, 0.4567, 0.7785], ["Ta", 0.0406, 0.5225, 0.0975], ["O", 0.153, 0.2965, 0.5173], ["O", 0.9387, 0.0525, 0.8407], ["O", 0.0535, 0.6808, 0.0452], ["O", 0.5673, 0.637, 0.785], ["Ta", 0.4902, 0.3598, 0.5308], ["O", 0.0389, 0.8196, 0.1933], ["Ta", 0.8462, 0.9523, 0.9678], ["B", 0.2284, 0.9706, 0.7141], ["Ta", 0.4383, 0.249, 0.0253], ["O", 0.5065, 0.5752, 0.2635], ["O", 0.2935, 0.0657, 0.6959], ["O", 0.9746, 0.2222, 0.1727], ["O", 0.8352, 0.5922, 0.6328], ["O", 0.3557, 0.5427, 0.6946], ["Ta", 0.3693, 0.5842, 0.3622], ["B", 0.2262, 0.3509, 0.5902], ["O", 0.1837, 0.9427, 0.1179], ["Ta", 0.9057, 0.3915, 0.9229], ["O", 0.6155, 0.6898, 0.5564], ["B", 0.5956, 0.7715, 0.0228], ["O", 0.4049, 0.7429, 0.6195], ["O", 0.5001, 0.2028, 0.5972], ["O", 0.509, 0.0886, 0.0784], ["O", 0.2959, 0.1717, 0.0752], ["Ta", 0.5107, 0.0686, 0.2447], ["O", 0.0367, 0.2855, 0.3553], ["O", 0.2381, 0.5603, 0.4553], ["O", 0.3582, 0.3658, 0.9409], ["Ta", 0.9351, 0.7141, 0.3234], ["B", 0.7056, 0.4202, 0.4179], ["O", 0.7104, 0.4702, 0.3109], ["O", 0.3491, 0.9874, 0.9349], ["B", 0.2805, 0.4508, 0.9424], ["O", 0.7402, 0.0246, 0.463], ["O", 0.6562, 0.7074, 0.9502], ["O", 0.2833, 0.8656, 0.7171], ["O", 0.6233, 0.3415, 0.4392], ["B", 0.0473, 0.7253, 0.5538], ["B", 0.101, 0.9332, 0.2115], ["Ta", 0.9618, 0.9194, 0.7202], ["B", 0.6615, 0.6536, 0.8489], ["B", 0.8247, 0.5565, 0.5238], ["B", 0.6636, 0.3915, 0.0275], ["O", 0.7755, 0.4521, 0.5042], ["O", 0.241, 0.5036, 0.8499], ["O", 0.6582, 0.5013, 0.0711], ["O", 0.4044, 0.382, 0.3625], ["B", 0.3078, 0.8032, 0.6239], ["O", 0.5702, 0.104, 0.3905], ["O", 0.9575, 0.2445, 0.8933], ["Ta", 0.298, 0.8902, 0.3937], ["O", 0.0029, 0.5974, 0.2442], ["O", 0.6437, 0.79, 0.3792], ["O", 0.1149, 0.9755, 0.7312], ["O", 0.7784, 0.8654, 0.0822], ["O", 0.3642, 0.7441, 0.355], ["B", 0.2953, 0.4715, 0.1493], ["O", 0.1107, 0.1166, 0.9237], ["O", 0.4625, 0.5356, 0.4875], ["O", 0.4822, 0.1794, 0.8935], ["O", 0.5675, 0.9799, 0.5517], ["Ta", 0.2297, 0.0465, 0.0079], ["O", 0.2417, 0.4925, 0.0473], ["O", 0.3996, 0.9645, 0.2741], ["Ta", 0.4432, 0.0583, 0.6251], ["O", 0.5332, 0.862, 0.9888], ["O", 0.3377, 0.3375, 0.5761], ["O", 0.3566, 0.0036, 0.4925], ["O", 0.2772, 0.5453, 0.2321], ["O", 0.5768, 0.3219, 0.0594], ["O", 0.0495, 0.457, 0.9455], ["O", 0.6426, 0.9816, 0.2238]]}, "run_times": ["r²SCAN and HSE06 on the channel in our DFT code, 2 runs (3 to 12 atoms): 10 to 58 s each on 16 vCPUs (AMD EPYC).", "melt, quench and vibrations of the glass with PET-MAD, 6 runs (116 atoms): 1,143 to 2,749 s each on 4 vCPUs (AMD EPYC, Intel Xeon).", "r²SCAN relaxation of the glass in our DFT code, 6 runs (116 atoms): 215 to 746 s each on 16 vCPUs (AMD EPYC, Intel Xeon).", "levels of the glass in our DFT code, once with HSE06 and twice with dielectric-dependent PBE0, 6 runs (116 atoms): 225 to 488 s each on 16 vCPUs (AMD EPYC, Intel Xeon).", "melt and quench of the film with PET-MAD, 16 runs (145 atoms): 2,550 to 3,404 s each on 4 vCPUs (AMD EPYC).", "relaxation of the sheet on the film with PET-MAD and D3, 16 runs (181 atoms): 403 to 692 s each on 4 vCPUs (AMD EPYC).", "r²SCAN+rVV10 relaxation of the stack in our DFT code, 16 runs (181 atoms): 81 to 337 s each on 16 vCPUs (AMD EPYC, Intel Xeon)."]}